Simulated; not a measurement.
{"formula": "BaSe2", "space_group": "I4/mmm", "property": "band gap", "method": {"name": "HSE06, without phonons or spin–orbit coupling, but for the values that name the coupling", "program": "dft", "known_error": "In our tests on 150 semiconductors to which it gave 1 to 4 eV, HSE06 missed the measured gap by 0.3 eV on average, and was up to about 1 eV too narrow in ionic ones."}, "notes": ["HSE06's band edges were sought on its k-mesh, at points where the ground state's bands lie at or near their edges, and where its own levels pointed to a narrower gap. So a place that symmetry doesn't fix is usually taken from those bands, and is only rough.", "In our tests on 16 gaps under 4 eV, HSE06 with the coupling was 0.2 eV narrower than measured on average, and it can be 1 eV narrower in an ionic crystal.", "Coordinates of k are in the reciprocal axes of the conventional cell."], "caution": "The crystal's structure or ground state is in some doubt; see the notes after the results.", "values": {"band_gap_eV": 1.98, "gap_type": "indirect", "valence_top_at": "near k = (0.25, 0, 1)", "conduction_bottom_at": "near k = (0, 0, 0.78)", "least_direct_gap_eV": 2.07, "least_direct_gap_at": "zone-boundary point k = (0, 0, 1)", "band_gap_with_spin_orbit_eV": 1.88}, "structure": {"cell": {"a": 4.423, "c": 9.931}, "sites": [["Ba", "2a", 0, 0, 0], ["Se", "4e", 0, 0, 0.3793]], "relaxed_in": "r²SCAN+rVV10", "starting_structure": "a calculated one from the Alexandria database"}, "ground_state": {"method": "r²SCAN+rVV10", "program": "dft", "energy_above_hull_meV_per_atom": 78, "band_gap_eV": 1.32, "magnetic_order": "none"}, "notes_on_the_results": {"notes": ["The gap with spin–orbit coupling is HSE06's, less the 0.10 eV that the coupling takes from the gap in r²SCAN on this structure.", "The remaining notes are on the crystal's structure and ground state.", "The crystal's strongest bonds, judged by their lengths, formed layers before its relaxation, and now form a three-dimensional network.", "Another structure of this formula, a measured one (COD 7221479) in space group C2/c, lies 67 meV per atom below the crystal."]}, "run_times": {"this_property": ["HSE06 single point with band energies (3 atoms, 147 k-points, bands at 5 k-points): 10 s on 16 vCPUs (Intel Xeon).", "r²SCAN single point, 2 runs (3 atoms): 6 s (5×5×5 k-mesh) and 12 s (400 k-points) on 4 vCPUs (Intel Xeon).", "r²SCAN single point with band energies, 4 runs (3 atoms, 5×5×5 k-mesh): from 6 s (bands at 6 k-points) to 17 s (bands at 70 k-points) on 4 vCPUs (Intel Xeon), summing to 45 s.", "r²SCAN+SOC single point with band energies (3 atoms, 5×5×5 k-mesh, with a search for the band edges over many further k-points): 13 s on 4 vCPUs (Intel Xeon).", "Together these used 7.7 vCPU-minutes.", "Of these, the runs added for a study of the band edges with spin–orbit coupling (methods run: r²SCAN, r²SCAN+SOC) used 5.1 vCPU-minutes.", "A calculation may also rest on runs that weren't added for it."]}}